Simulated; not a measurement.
{"material": "CuTe on CdSe(10-10)", "family": "metallic compounds on III–V and II–VI semiconductors", "design": {"semiconductor": "CdSe", "face": "(10-10)", "contact": "CuTe"}, "name": "CuTe on CdSe(10-10)", "semiconductor": "CdSe", "semiconductor_face": "(10-10)", "contact": "CuTe", "contact_structure": "relaxed from COD 1526237", "contact_space_group": "Pmmn", "spin": "none, so any magnetic order is left out", "terminating_element": null, "segregated_element": null, "method": "Periodic cells of alternating semiconductor and contact, each with two interfaces and its own orientation of the contact, which takes the strain. The learned potential PET-MAD chose each cell's endings and arrangement. Our DFT code then relaxed all but the semiconductor's middle in r²SCAN (PAW, 480 eV). That build's own runs of the bulk crystals set its energies and levels against tables of the crystals' lattices, energies of formation and HSE06 band edges. Those tables and the comparison with measurements were made beforehand, with older builds of our DFT code. The potential searched cell 1 twice, on slabs with 6 and with 12 Å of the contact, and the first structure was kept unless the second was over 0.02 J/m² lower by that potential. A barrier joins r²SCAN's Fermi level to the bulk's HSE06 band edges through the electrostatic potential in that middle, with spin–orbit coupling in the valence edge. It and the interface energy are means of the cell's two interfaces. The interface energy is against the bulk semiconductor and the strained contact, whose strain energy is the learned potential's, at the chemical potentials given, which are in the middle of any range that is left free, and against the pure element for any added atoms. That with no reservoir has each cell at the potentials that favour it least, of those that the two crystals allow. A relaxation has settled once its forces are under 0.12 eV/Å and the next step promises under 0.03 eV, or once they are under 0.35 eV/Å and two steps have gained under 0.03 eV.", "check_against_measurements": {"summary": "This method failed its comparison with measurements on such contacts. Against 47 published barriers of cleanly laid contacts on III–V crystals, nearly all pure metals and two on an antimony-covered face, it was 0.30 eV off (root mean square), and 0.19 eV too low on average. The difference between two contacts on one crystal was 0.22 eV off, which is worse than the 0.17 eV of predicting none, though the difference between two semiconductors under one metal did beat that. These compounds, the ordered alloys and interface energies are unchecked. So these values are this method's, and aren't known to be a real contact's.", "properties": {}}, "notes": ["every interface is clean and at 0 K; the search lets the outer 3 to 4 Å of each crystal mix, which for a reactive metal can take up most or all of the contact, as that may be only 11 Å thick", "the search is short and can miss the lowest arrangement, and the barriers have no image lowering or band bending", "the k-mesh is shifted to leave out the zone's centre, so states at a band's very edge aren't sampled; a negative barrier means that the Fermi level lies in the band, and its size is rough", "VASP supplied the band edges' small steps from the k-mesh to the true extrema, and the spin–orbit shift", "the comparison with measurements above has no II–VI crystal; in a separate one, electron barriers on ZnS, ZnTe and CdTe were nearly 0.4 eV too low"], "caution": "Some of these results are doubtful; see the notes after them.", "electron_barrier_eV": 0.47, "hole_barrier_eV": 0.95, "hse06_band_gap_eV": 1.41, "interface_energy_J_per_m2": 0.37, "interface_energy_with_no_reservoir_J_per_m2": 0.47, "values_are": "means over the cells", "cells_without_a_result": 0, "barrier_standard_error_eV": 0.1, "barrier_standard_error_is": "from the 0.14 eV by which such a contact's cells usually scatter", "chemical_potentials_against_the_elements_eV": {"Cd": -0.76, "Se": -0.76, "Cu": -0.08, "Te": -0.08}, "cells": [{"contact_face": "(100)", "contact_strains_percent": [5.2, -0.8], "area_angstrom2": 61.6, "formula": "Cd28Cu19Se26Te20", "electron_barrier_eV": 0.55, "hole_barrier_eV": 0.86, "interface_energy_J_per_m2": 0.28, "k_mesh": [4, 4, 1], "largest_force_eV_per_angstrom": 0.028, "relaxation_settled": true, "thickest_mixed_layer_angstrom": 0.1, "contact_atoms": 39, "contact_atoms_over_3.6_angstrom_from_the_semiconductors": 31, "structure_from_the_learned_potential": {"lattice_angstrom": [[4.346, 7.089, 0.0], [-4.346, 7.089, 0.0], [-3.381, -0.037, 41.303]], "species": ["Cu", "Te", "Te", "Cu", "Cu", "Te", "Cu", "Cu", "Te", "Te", "Te", "Cu", "Cu", "Cd", "Te", "Se", "Cd", "Se", "Cd", "Se", "Cd", "Cd", "Cd", "Se", "Se", "Cd", "Se", "Cd", "Se", "Cd", "Se", "Cd", "Se", "Cd", "Se", "Cd", "Se", "Cd", "Se", "Cd", "Se", "Cd", "Se", "Cd", "Se", "Cd", "Se", "Cd", "Se", "Cd", "Se", "Cd", "Se", "Cd", "Se", "Cd", "Se", "Se", "Se", "Cd", "Cd", "Cd", "Cd", "Se", "Se", "Cd", "Se", "Te", "Cd", "Cu", "Te", "Te", "Cu", "Te", "Cu", "Te", "Cu", "Cu", "Te", "Te", "Cu", "Cu", "Cu", "Te", "Te", "Cu", "Cu", "Te", "Te", "Cu", "Cu", "Te", "Te"], "cartesian_positions_angstrom": [[-2.723, 6.782, -17.997], [-2.534, 4.163, -17.679], [-0.42, 7.888, -17.57], [-0.765, 10.494, -17.418], [0.155, 12.861, -16.18], [2.094, 4.839, -15.783], [-2.06, 7.025, -15.379], [-2.086, 9.445, -15.184], [-2.027, 4.539, -14.91], [-0.01, 1.043, -14.84], [0.104, 8.188, -14.457], [-0.13, 10.791, -14.518], [0.295, 3.602, -14.25], [0.005, 0.189, -12.108], [-0.059, 11.56, -12.056], [0.046, 4.385, -11.987], [-0.012, 7.038, -11.834], [2.19, 7.99, -10.682], [-2.139, 3.564, -10.699], [-2.206, 7.959, -10.65], [2.13, 3.521, -10.58], [2.181, 7.111, -8.176], [-2.187, 7.071, -8.146], [-2.166, 4.409, -8.167], [2.163, 4.443, -8.106], [-0.011, 3.542, -6.89], [-0.004, 0.881, -6.893], [0.008, 10.626, -6.902], [-0.005, 7.964, -6.908], [0.0, 14.177, -4.391], [0.0, 11.513, -4.391], [0.0, 7.088, -4.391], [0.0, 4.424, -4.391], [-2.173, 10.633, -3.136], [-2.173, 7.968, -3.136], [2.173, 10.633, -3.136], [2.173, 7.968, -3.136], [-2.173, 7.088, -0.627], [-2.173, 4.424, -0.627], [2.173, 7.088, -0.627], [2.173, 4.424, -0.627], [0.0, 10.633, 0.627], [0.0, 7.968, 0.627], [0.0, 3.544, 0.627], [0.0, 0.879, 0.627], [0.0, 7.088, 3.136], [0.0, 4.424, 3.136], [0.0, 14.177, 3.136], [0.0, 11.513, 3.136], [2.173, 10.633, 4.391], [2.173, 7.968, 4.391], [-2.173, 10.633, 4.391], [-2.173, 7.968, 4.391], [2.148, 7.044, 6.879], [2.214, 4.386, 6.933], [-2.163, 7.096, 6.895], [-2.144, 4.435, 6.887], [-0.023, 0.87, 8.088], [0.003, 7.967, 8.152], [0.004, 3.529, 8.155], [0.077, 10.638, 8.202], [-0.047, -0.012, 10.574], [-0.019, 7.052, 10.652], [0.022, 4.399, 10.671], [0.198, 11.505, 10.716], [-2.078, 10.519, 11.642], [-2.229, 7.909, 11.828], [2.149, 7.947, 12.158], [-2.0, 3.672, 12.291], [2.814, 6.914, 14.451], [-1.354, 11.405, 14.316], [-3.342, 7.713, 14.556], [0.747, 3.115, 14.878], [-1.482, 4.392, 15.11], [0.903, 5.479, 15.498], [0.699, 8.024, 15.778], [3.13, 8.996, 15.937], [2.486, 6.765, 17.247], [0.588, 0.591, 17.439], [2.7, 4.168, 17.391], [0.289, 3.233, 17.609], [2.999, 8.879, 18.94], [0.795, 5.391, 18.908], [-1.642, 4.412, 19.019], [0.559, 7.965, 18.828], [2.349, 6.877, 20.553], [0.273, 3.274, 20.506], [2.708, 4.258, 20.41], [0.51, 0.671, 20.728], [2.967, 8.976, 22.114], [0.822, 5.361, 22.114], [-1.592, 4.443, 22.089], [0.556, 7.97, 22.216]]}, "structure_relaxed_in_r2scan": {"lattice_angstrom": [[4.346, 7.089, 0.0], [-4.346, 7.089, 0.0], [-3.393, -0.034, 41.308]], "species": ["Cu", "Te", "Te", "Cu", "Cu", "Te", "Cu", "Cu", "Te", "Te", "Te", "Cu", "Cu", "Cd", "Te", "Se", "Cd", "Se", "Cd", "Se", "Cd", "Cd", "Cd", "Se", "Se", "Cd", "Se", "Cd", "Se", "Cd", "Se", "Cd", "Se", "Cd", "Se", "Cd", "Se", "Cd", "Se", "Cd", "Se", "Cd", "Se", "Cd", "Se", "Cd", "Se", "Cd", "Se", "Cd", "Se", "Cd", "Se", "Cd", "Se", "Cd", "Se", "Se", "Se", "Cd", "Cd", "Cd", "Cd", "Se", "Se", "Cd", "Se", "Te", "Cd", "Cu", "Te", "Te", "Cu", "Te", "Cu", "Te", "Cu", "Cu", "Te", "Te", "Cu", "Cu", "Cu", "Te", "Te", "Cu", "Cu", "Te", "Te", "Cu", "Cu", "Te", "Te"], "cartesian_positions_angstrom": [[-2.728, 6.771, -17.978], [-2.505, 4.172, -17.719], [-0.419, 7.884, -17.568], [-0.735, 10.502, -17.429], [0.159, 12.856, -16.124], [2.087, 4.831, -15.802], [-2.064, 7.005, -15.402], [-2.103, 9.451, -15.148], [-2.052, 4.517, -14.926], [-0.017, 1.071, -14.866], [0.073, 8.18, -14.459], [-0.154, 10.788, -14.481], [0.29, 3.644, -14.23], [0.018, 0.192, -12.144], [-0.065, 11.563, -12.025], [0.047, 4.388, -11.964], [-0.006, 7.045, -11.809], [2.212, 7.985, -10.693], [-2.14, 3.556, -10.68], [-2.207, 7.958, -10.655], [2.118, 3.513, -10.553], [2.187, 7.105, -8.185], [-2.189, 7.067, -8.149], [-2.166, 4.41, -8.156], [2.166, 4.442, -8.088], [-0.012, 3.535, -6.882], [-0.002, 0.878, -6.897], [0.011, 10.615, -6.894], [0.001, 7.956, -6.917], [0.0, 14.177, -4.391], [0.0, 11.513, -4.391], [0.0, 7.088, -4.391], [0.0, 4.424, -4.391], [-2.173, 10.633, -3.136], [-2.173, 7.968, -3.136], [2.173, 10.633, -3.136], [2.173, 7.968, -3.136], [-2.173, 7.088, -0.627], [-2.173, 4.424, -0.627], [2.173, 7.088, -0.627], [2.173, 4.424, -0.627], [0.0, 10.633, 0.627], [0.0, 7.968, 0.627], [0.0, 3.544, 0.627], [0.0, 0.879, 0.627], [0.0, 7.088, 3.136], [0.0, 4.424, 3.136], [0.0, 14.177, 3.136], [0.0, 11.513, 3.136], [2.173, 10.633, 4.391], [2.173, 7.968, 4.391], [-2.173, 10.633, 4.391], [-2.173, 7.968, 4.391], [2.14, 7.037, 6.874], [2.211, 4.383, 6.939], [-2.172, 7.096, 6.892], [-2.145, 4.437, 6.889], [-0.031, 0.874, 8.074], [-0.004, 7.971, 8.138], [-0.003, 3.528, 8.156], [0.078, 10.635, 8.2], [-0.068, 0.002, 10.562], [-0.051, 7.063, 10.632], [0.017, 4.416, 10.671], [0.216, 11.522, 10.712], [-2.068, 10.55, 11.604], [-2.253, 7.945, 11.814], [2.119, 7.948, 12.139], [-1.99, 3.661, 12.287], [2.787, 6.895, 14.429], [-1.357, 11.39, 14.331], [-3.361, 7.697, 14.562], [0.763, 3.106, 14.874], [-1.457, 4.39, 15.116], [0.904, 5.497, 15.474], [0.714, 8.035, 15.797], [3.164, 8.996, 15.887], [2.502, 6.793, 17.269], [0.614, 0.599, 17.468], [2.709, 4.172, 17.406], [0.29, 3.221, 17.589], [3.014, 8.862, 18.905], [0.789, 5.382, 18.907], [-1.635, 4.396, 19.015], [0.567, 7.964, 18.861], [2.358, 6.848, 20.565], [0.274, 3.258, 20.516], [2.704, 4.235, 20.399], [0.508, 0.654, 20.727], [2.966, 8.964, 22.126], [0.82, 5.358, 22.186], [-1.585, 4.442, 22.076], [0.561, 7.968, 22.2]]}}, {"contact_face": "(010)", "contact_strains_percent": [0.7, -3.7], "area_angstrom2": 92.4, "formula": "Cd42Cu28Se42Te28", "electron_barrier_eV": 0.38, "hole_barrier_eV": 1.03, "interface_energy_J_per_m2": 0.46, "k_mesh": [4, 2, 1], "largest_force_eV_per_angstrom": 0.069, "relaxation_settled": true, "thickest_mixed_layer_angstrom": 0.0, "contact_atoms": 56, "contact_atoms_over_3.6_angstrom_from_the_semiconductors": 42, "structure_from_the_learned_potential": {"lattice_angstrom": [[0.0, 7.089, 0.0], [-13.038, 0.0, 0.0], [1.093, -3.546, 40.446]], "species": ["Cu", "Cu", "Cu", "Cu", "Te", "Te", "Te", "Te", "Te", "Te", "Te", "Te", "Cu", "Cu", "Cu", "Cu", "Se", "Se", "Se", "Cd", "Cd", "Cd", "Cd", "Cd", "Cd", "Se", "Se", "Se", "Se", "Se", "Se", "Cd", "Cd", "Cd", "Cd", "Se", "Cd", "Se", "Cd", "Se", "Cd", "Se", "Cd", "Se", "Cd", "Se", "Cd", "Se", "Cd", "Se", "Cd", "Se", "Cd", "Se", "Cd", "Se", "Cd", "Se", "Cd", "Se", "Cd", "Se", "Cd", "Se", "Cd", "Se", "Cd", "Se", "Cd", "Se", "Cd", "Se", "Cd", "Se", "Cd", "Se", "Cd", "Se", "Cd", "Se", "Cd", "Se", "Cd", "Cd", "Cd", "Se", "Se", "Se", "Se", "Se", "Se", "Cd", "Cd", "Cd", "Cd", "Cd", "Cd", "Se", "Se", "Se", "Cu", "Cu", "Cu", "Cu", "Te", "Te", "Te", "Te", "Te", "Te", "Te", "Te", "Cu", "Cu", "Cu", "Cu", "Cu", "Cu", "Cu", "Cu", "Te", "Te", "Te", "Te", "Cu", "Cu", "Cu", "Cu", "Te", "Te", "Te", "Te", "Cu", "Cu", "Cu", "Cu", "Te", "Te", "Te", "Te"], "cartesian_positions_angstrom": [[-8.692, 2.954, -16.362], [-2.167, 3.038, -16.226], [-11.965, 3.0, -16.222], [-5.404, 2.986, -16.242], [-0.517, 5.142, -16.142], [-3.829, 5.136, -16.149], [-10.324, 5.071, -16.062], [-7.056, 5.06, -16.067], [-8.696, 1.004, -14.423], [-2.169, 1.357, -14.29], [-5.498, 1.334, -14.237], [-11.879, 1.354, -14.216], [-7.348, 3.25, -14.222], [-0.561, 3.414, -14.198], [-3.802, 3.403, -14.206], [-10.016, 3.268, -14.211], [-8.695, 4.345, -12.221], [-4.316, 4.479, -12.066], [-0.038, 4.48, -12.057], [-13.02, 7.093, -11.756], [-4.374, 7.093, -11.763], [-8.694, 6.974, -11.751], [-6.498, 3.558, -10.811], [-10.886, 3.557, -10.81], [-2.177, 3.683, -10.692], [-2.18, 0.98, -10.611], [-10.831, 0.889, -10.539], [-6.561, 0.89, -10.54], [-6.532, 4.412, -8.246], [-10.854, 4.412, -8.244], [-2.175, 4.461, -8.15], [-2.177, 0.034, -8.123], [-10.864, 7.064, -8.054], [-6.525, 7.064, -8.056], [-8.692, 3.576, -6.922], [-8.696, 0.904, -6.86], [-4.371, 3.581, -6.92], [-4.35, 0.91, -6.875], [-13.016, 3.581, -6.92], [-13.044, 0.91, -6.876], [-4.346, 7.088, -4.391], [-4.346, 4.424, -4.391], [-13.038, 7.088, -4.391], [-13.038, 4.424, -4.391], [-8.692, 7.088, -4.391], [-8.692, 4.424, -4.391], [-6.519, 3.544, -3.136], [-6.519, 0.879, -3.136], [-2.173, 3.544, -3.136], [-2.173, 0.879, -3.136], [-10.865, 3.544, -3.136], [-10.865, 0.879, -3.136], [-2.173, 7.088, -0.627], [-2.173, 4.424, -0.627], [-10.865, 7.088, -0.627], [-10.865, 4.424, -0.627], [-6.519, 7.088, -0.627], [-6.519, 4.424, -0.627], [-4.346, 3.544, 0.627], [-4.346, 0.879, 0.627], [-13.038, 3.544, 0.627], [-13.038, 0.879, 0.627], [-8.692, 3.544, 0.627], [-8.692, 0.879, 0.627], [-13.038, 7.088, 3.136], [-13.038, 4.424, 3.136], [-8.692, 7.088, 3.136], [-8.692, 4.424, 3.136], [-4.346, 7.088, 3.136], [-4.346, 4.424, 3.136], [-2.173, 3.544, 4.391], [-2.173, 0.879, 4.391], [-10.865, 3.544, 4.391], [-10.865, 0.879, 4.391], [-6.519, 3.544, 4.391], [-6.519, 0.879, 4.391], [-10.86, 7.118, 6.92], [-10.862, 4.444, 6.862], [-6.539, 7.122, 6.918], [-6.513, 4.45, 6.878], [-2.144, 7.123, 6.917], [-2.17, 4.451, 6.877], [-8.691, 3.513, 8.052], [-13.031, 3.514, 8.056], [-4.34, 3.573, 8.123], [-4.343, 0.913, 8.15], [-13.023, 0.863, 8.247], [-8.701, 0.863, 8.249], [-8.721, 4.429, 10.538], [-12.996, 4.428, 10.54], [-4.335, 4.518, 10.612], [-4.339, 0.133, 10.69], [-0.019, 7.096, 10.812], [-8.662, 7.095, 10.815], [-10.856, 3.434, 11.75], [-6.53, 3.555, 11.766], [-2.14, 3.556, 11.783], [-2.204, 0.937, 12.061], [-6.477, 0.937, 12.059], [-10.863, 0.801, 12.216], [-12.177, 6.812, 14.212], [-9.524, 6.8, 14.212], [-5.95, 6.947, 14.193], [-2.72, 6.955, 14.199], [-0.998, 4.89, 14.235], [-7.665, 4.884, 14.223], [-4.328, 4.898, 14.296], [-10.858, 4.545, 14.42], [-9.224, 1.516, 16.06], [-12.49, 1.516, 16.07], [-5.994, 1.591, 16.14], [-2.676, 1.592, 16.152], [-7.566, 6.538, 16.22], [-1.101, 6.531, 16.241], [-4.328, 6.584, 16.225], [-10.854, 6.492, 16.357], [-9.193, 7.052, 18.207], [-12.515, 7.047, 18.21], [-2.713, 7.06, 18.211], [-5.954, 7.064, 18.205], [-10.851, 4.862, 18.321], [-1.066, 4.888, 18.26], [-4.34, 4.918, 18.23], [-7.606, 4.893, 18.222], [-10.861, 6.58, 20.235], [-1.081, 6.581, 20.221], [-4.324, 6.582, 20.222], [-7.582, 6.581, 20.206], [-9.228, 1.618, 20.22], [-12.483, 1.621, 20.215], [-2.708, 1.625, 20.225], [-5.971, 1.622, 20.23], [-9.255, 7.058, 22.233], [-12.491, 7.066, 22.239], [-2.697, 7.058, 22.237], [-5.935, 7.049, 22.233], [-10.844, 4.895, 22.224], [-1.071, 4.918, 22.216], [-4.346, 4.887, 22.184], [-7.602, 4.862, 22.124]]}, "structure_relaxed_in_r2scan": {"lattice_angstrom": [[0.0, 7.089, 0.0], [-13.038, 0.0, 0.0], [1.09, -3.575, 40.484]], "species": ["Cu", "Cu", "Cu", "Cu", "Te", "Te", "Te", "Te", "Te", "Te", "Te", "Te", "Cu", "Cu", "Cu", "Cu", "Se", "Se", "Se", "Cd", "Cd", "Cd", "Cd", "Cd", "Cd", "Se", "Se", "Se", "Se", "Se", "Se", "Cd", "Cd", "Cd", "Cd", "Se", "Cd", "Se", "Cd", "Se", "Cd", "Se", "Cd", "Se", "Cd", "Se", "Cd", "Se", "Cd", "Se", "Cd", "Se", "Cd", "Se", "Cd", "Se", "Cd", "Se", "Cd", "Se", "Cd", "Se", "Cd", "Se", "Cd", "Se", "Cd", "Se", "Cd", "Se", "Cd", "Se", "Cd", "Se", "Cd", "Se", "Cd", "Se", "Cd", "Se", "Cd", "Se", "Cd", "Cd", "Cd", "Se", "Se", "Se", "Se", "Se", "Se", "Cd", "Cd", "Cd", "Cd", "Cd", "Cd", "Se", "Se", "Se", "Cu", "Cu", "Cu", "Cu", "Te", "Te", "Te", "Te", "Te", "Te", "Te", "Te", "Cu", "Cu", "Cu", "Cu", "Cu", "Cu", "Cu", "Cu", "Te", "Te", "Te", "Te", "Cu", "Cu", "Cu", "Cu", "Te", "Te", "Te", "Te", "Cu", "Cu", "Cu", "Cu", "Te", "Te", "Te", "Te"], "cartesian_positions_angstrom": [[-8.702, 2.946, -16.348], [-2.164, 3.127, -16.244], [-11.949, 2.98, -16.226], [-5.415, 2.957, -16.258], [-0.435, 5.143, -16.15], [-3.901, 5.128, -16.164], [-10.336, 5.052, -16.056], [-7.04, 5.03, -16.073], [-8.7, 0.983, -14.468], [-2.158, 1.402, -14.384], [-5.505, 1.362, -14.236], [-11.877, 1.381, -14.206], [-7.372, 3.235, -14.208], [-0.56, 3.442, -14.176], [-3.788, 3.421, -14.183], [-9.996, 3.255, -14.194], [-8.694, 4.341, -12.204], [-4.312, 4.48, -12.052], [-0.042, 4.484, -12.039], [-13.005, 7.106, -11.756], [-4.394, 7.105, -11.772], [-8.698, 6.991, -11.778], [-6.501, 3.542, -10.81], [-10.885, 3.543, -10.806], [-2.18, 3.677, -10.678], [-2.183, 0.973, -10.626], [-10.82, 0.881, -10.515], [-6.572, 0.879, -10.521], [-6.53, 4.402, -8.244], [-10.857, 4.403, -8.24], [-2.175, 4.457, -8.138], [-2.178, 0.03, -8.133], [-10.863, 7.051, -8.039], [-6.527, 7.051, -8.044], [-8.693, 3.572, -6.921], [-8.694, 0.902, -6.855], [-4.373, 3.575, -6.916], [-4.346, 0.905, -6.878], [-13.015, 3.574, -6.916], [-13.046, 0.904, -6.878], [-4.346, 7.088, -4.391], [-4.346, 4.424, -4.391], [-13.038, 7.088, -4.391], [-13.038, 4.424, -4.391], [-8.692, 7.088, -4.391], [-8.692, 4.424, -4.391], [-6.519, 3.544, -3.136], [-6.519, 0.879, -3.136], [-2.173, 3.544, -3.136], [-2.173, 0.879, -3.136], [-10.865, 3.544, -3.136], [-10.865, 0.879, -3.136], [-2.173, 7.088, -0.627], [-2.173, 4.424, -0.627], [-10.865, 7.088, -0.627], [-10.865, 4.424, -0.627], [-6.519, 7.088, -0.627], [-6.519, 4.424, -0.627], [-4.346, 3.544, 0.627], [-4.346, 0.879, 0.627], [-13.038, 3.544, 0.627], [-13.038, 0.879, 0.627], [-8.692, 3.544, 0.627], [-8.692, 0.879, 0.627], [-13.038, 7.088, 3.136], [-13.038, 4.424, 3.136], [-8.692, 7.088, 3.136], [-8.692, 4.424, 3.136], [-4.346, 7.088, 3.136], [-4.346, 4.424, 3.136], [-2.173, 3.544, 4.391], [-2.173, 0.879, 4.391], [-10.865, 3.544, 4.391], [-10.865, 0.879, 4.391], [-6.519, 3.544, 4.391], [-6.519, 0.879, 4.391], [-10.862, 7.115, 6.921], [-10.862, 4.445, 6.856], [-6.541, 7.117, 6.915], [-6.509, 4.447, 6.878], [-2.143, 7.117, 6.915], [-2.171, 4.448, 6.877], [-8.692, 3.503, 8.037], [-13.029, 3.504, 8.042], [-4.339, 3.571, 8.131], [-4.342, 0.91, 8.136], [-13.025, 0.856, 8.243], [-8.699, 0.855, 8.242], [-8.731, 4.42, 10.513], [-12.983, 4.422, 10.518], [-4.332, 4.514, 10.623], [-4.337, 0.13, 10.675], [-0.016, 7.084, 10.809], [-8.666, 7.082, 10.808], [-10.856, 3.443, 11.771], [-6.546, 3.557, 11.755], [-2.122, 3.562, 11.774], [-2.206, 0.937, 12.05], [-6.472, 0.934, 12.04], [-10.861, 0.794, 12.2], [-12.16, 6.789, 14.193], [-9.538, 6.783, 14.19], [-5.944, 6.97, 14.171], [-2.724, 6.965, 14.177], [-0.99, 4.91, 14.227], [-7.664, 4.909, 14.202], [-4.339, 4.934, 14.373], [-10.851, 4.52, 14.459], [-9.205, 1.492, 16.048], [-12.501, 1.48, 16.075], [-6.064, 1.584, 16.144], [-2.6, 1.575, 16.163], [-7.591, 6.511, 16.218], [-1.089, 6.494, 16.25], [-4.335, 6.659, 16.234], [-10.846, 6.477, 16.337], [-9.221, 7.071, 18.212], [-12.475, 7.054, 18.219], [-2.699, 7.07, 18.217], [-5.982, 7.083, 18.206], [-10.839, 4.885, 18.338], [-1.062, 4.904, 18.311], [-4.348, 4.964, 18.221], [-7.604, 4.905, 18.24], [-10.851, 6.581, 20.259], [-1.071, 6.59, 20.242], [-4.34, 6.59, 20.227], [-7.6, 6.581, 20.209], [-9.224, 1.61, 20.236], [-12.47, 1.605, 20.236], [-2.705, 1.604, 20.239], [-5.978, 1.604, 20.239], [-9.231, 7.067, 22.256], [-12.467, 7.077, 22.265], [-2.713, 7.063, 22.256], [-5.977, 7.048, 22.253], [-10.844, 4.9, 22.226], [-1.061, 4.959, 22.244], [-4.349, 4.898, 22.153], [-7.61, 4.88, 22.127]]}}], "notes_on_the_results": {"notes": ["the search could add or remove atoms at the chemical potentials given, as if from a reservoir, and the interface energy includes what that gained; had the two crystals been their only source, with pure elements left over, the same cells would give 0.47 J/m², or less if those elements reacted in turn", "the learned potential has this contact's own cell up to 4% from r²SCAN's, so its choice of cells, and the strain energy that the interface energy rests on, are less sure", "the calculated gap is 0.2 to 0.4 eV narrower than the measured one"]}, "run_times": ["structure search with the learned potential PET-MAD, 2 runs (90 to 140 atoms): 544 to 835 s each on 16 vCPUs (AMD EPYC).", "r²SCAN relaxation in our DFT code (140 atoms): 240 s on 16 vCPUs (AMD EPYC).", "r²SCAN single point in our DFT code (140 atoms): 420 s on 60 vCPUs (AMD EPYC).", "structure search with the learned potential PET-MAD (93 atoms): 481 s on 16 vCPUs (Intel Xeon).", "r²SCAN relaxation of a contact's cell in our DFT code (93 atoms): 189 s on 16 vCPUs (Intel Xeon).", "r²SCAN single point of a contact's cell in our DFT code (93 atoms): 171 s on 16 vCPUs (Intel Xeon).", "r²SCAN single point of the bulk semiconductor in our DFT code (4 atoms): 6 s on 16 vCPUs (AMD EPYC).", "r²SCAN single points of the bulk references in our DFT code, 4 runs (1 to 4 atoms): 4 to 28 s each on 8 vCPUs (AMD EPYC, Intel Xeon).", "r²SCAN single points of the bulk references in our DFT code, 2 runs (2 to 3 atoms): 4 to 6 s each on 16 vCPUs (AMD EPYC)."]}